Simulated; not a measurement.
{"formula": "Sc8RuBi2", "space_group": "Immm", "property": "a calculation that gave no result", "of": {"calculation": "a Mössbauer calculation", "settings": {"element": "Ru"}}, "method": {"name": "a Mössbauer calculation, for the crystal as relaxed in r²SCAN", "program": "dft"}, "caution": "The crystal's structure or ground state is in some doubt; see the notes after the results.", "structure": {"cell": {"a": 5.132, "b": 6.668, "c": 14.69}, "sites": [["Sc", "4g", 0, 0.2447, 0], ["Sc", "4i", 0, 0, 0.1805], ["Sc", "8l", 0, 0.2358, 0.3776], ["Ru", "2b", 0, 0.5, 0.5], ["Bi", "4j", 0.5, 0, 0.3125]], "relaxed_in": "r²SCAN", "starting_structure": "a calculated one from the Alexandria database"}, "ground_state": {"method": "r²SCAN", "program": "dft", "energy_above_hull_meV_per_atom": 117, "magnetic_order": "antiferromagnetic"}, "notes_on_the_results": {"notes": ["The electrons settled in another state when they were calculated again.", "The remaining notes are on the crystal's structure and ground state.", "Only some starts reach its moments, and DFT often gives such a metal moments that the real one lacks, so this one's may not be real.", "In its magnetic order, a distortion shifts atoms by up to 0.01 Å, which is averaged out in the structure that is given."]}, "run_times": {"this_calculation": ["r²SCAN single point with electric field gradients, 2 runs (22 atoms, 450 k-points, spin-polarised): 7.8 to 12 min each on 16 vCPUs."]}}